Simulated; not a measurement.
{"formula": "Sr2FeSbO6", "space_group": "P-1", "property": "magnetocrystalline anisotropy and orbital moments", "method": {"name": "r²SCAN with spin–orbit coupling, in the projected form, by second variation", "program": "dft", "known_error": "On insulators with first-row d³ or high-spin d⁵ ions in our tests, it missed the measured anisotropy by up to 0.35 meV per magnetic atom. On eight of those in the DFT code, second variation missed by up to 0.13 meV, which was half of that crystal's measured value, and gave the wrong sign for one with a tiny anisotropy. r²SCAN has no unique form for spins that can tilt. On 60 random magnets with small cells, in the DFT code but with older PAW data and coarser k-meshes, the spin–orbit part in its multicollinear form, which we trust less, differed from the projected form's by a median of 21%, and had the other sign for 6. In the projected form, second variation came within 10% of self-consistent runs for 56 of the 58 of those that had both."}, "notes": ["These values belong to the calculated collinear order, which may well not be the real one, and another order would have others.", "An element's sites are numbered as they come in the structure.", "The remaining notes are on the crystal's structure and ground state.", "The crystal's structure is within 0.1 Å of space group C2/m.", "In our tests on oxides, the gap in r²SCAN with a U missed measured ones by 0.5 eV on average, and was about as often too wide as too narrow.", "r²SCAN+U can choose the wrong magnetic order, or give one to a crystal that really has none."], "structure": {"cell": {"a": 5.601, "b": 5.602, "c": 5.603, "alpha": 89.69, "beta": 60.04, "gamma": 60.01}, "sites": [["Sr", "2i", 0.4976, 0.7527, 0.2524], ["Fe", "1a", 0, 0, 0], ["Sb", "1g", 0, 0.5, 0.5], ["O", "2i", 0.0017, 0.7751, 0.7185], ["O", "2i", 0.0483, 0.6964, 0.2009], ["O", "2i", 0.4956, 0.2267, 0.2776]], "relaxed_in": "r²SCAN+U (U = 2.5 eV on Fe)", "starting_structure": "a calculated one from the Alexandria database"}, "values": {"anisotropy_constant_MJ_per_m3": 0.014, "anisotropy_energy_meV_per_magnetic_atom": 0.011, "easy_axis": "[−0.04 −0.84 1]", "hard_axis": "[1 −0.48 −0.46]", "direction_is_clear_of_the_known_error": false, "orbital_moments_μB": {"spins along [−0.04 −0.84 1]": {"Fe": 0.015}, "spins along [−0.10 1 0.88]": {"Fe": 0.015}}}, "ground_state": {"method": "r²SCAN+U", "program": "dft", "energy_above_hull_meV_per_atom": 0, "magnetic_order": "antiferromagnetic"}, "notes_on_the_results": {"notes": ["In the calculated order, spins are opposed in 3/5 of the Fe–Fe pairs at 5.60 Å and in all at 5.64 Å. The real crystal's pattern can be another.", "Spin–orbit coupling is added to the collinear state by second variation. In r²SCAN the spin moments within atomic spheres are Fe ±3.92, O1 ±0.09, O3 ±0.07, O2 ±0.09 μB. This calculation leaves out the U, so its moments and gap differ from the ground state's. Without spin–orbit coupling, and on a rough k-mesh, the gap is about 1.7 eV.", "The easiest direction comes out as [−0.04 −0.84 1]. Spins along [−0.10 1 0.88] cost 0.0106 meV per magnetic atom more, and along [1 −0.48 −0.46], the hardest, 0.1411. The barrier between the first two is K = 0.0136 MJ/m³. K is less than semilocal functionals usually miss by in an insulator, so which direction is easier isn't settled.", "In meV per magnetic atom, the energy along [−0.10 1 0.88] less that along [−0.04 −0.84 1] is made of +0.0105 from spin–orbit coupling in second variation and +0.0001 from the dipolar fields between the atoms (without a sample's shape). Half the change in each element's spin–orbit energy is Sr −0.0002, Fe +0.0052, Sb +0.0055, O +0.0000. That splits what two elements cause together equally between them, and would add up to the first part if second order were exact.", "Orbital moments are means over a site's atoms, projected on orthogonalised (Löwdin) atomic orbitals, in second variation, and positive where parallel to the atom's spin.", "The dipolar part is summed over the spin density of the run without spin–orbit coupling. It leaves out each atom's field on itself, taking an atom to be all the points that lie nearest to it. With touching spheres as the atoms, it would be −0.0001 meV per magnetic atom, in place of +0.0001.", "In its projected form, r²SCAN sees the spin density only along the direction that is being tested, so a tilt of the spins away from that direction has no exchange field.", "The finest k-mesh has 256 points, with a smearing of 0.05 eV. The directions are compared by their free energies at that smearing. The PAW data and the cutoff, of 594 eV, are the defaults of the DFT code.", "The anisotropy is for 0 K, and includes the dipolar energy. We haven't tested the orbital moments against measurements. The anisotropy belongs to the distorted crystal, and can be quite different in space group R-3, with which the relaxation began.", "The remaining notes are on the crystal's structure and ground state.", "The crystal's relaxation began in space group R-3 with 10 atoms in the primitive cell, and didn't keep that symmetry."]}, "run_times": {"this_property": ["r²SCAN single point (20 atoms, 32 k-points, spin-polarised): 29 s on 4 vCPUs (Intel Xeon).", "NumPy and SciPy, dipolar sum over the spin density: 14 s on 4 vCPUs (Intel Xeon).", "r²SCAN single point with force-theorem magnetic anisotropy, continued from the converged state, 2 runs (20 atoms, 32 k-points, spin-polarised): 96 s and 6.4 min (256-point k-mesh for the non-self-consistent bands) on 4 vCPUs (Intel Xeon).", "Together these used 35 vCPU-minutes."]}}